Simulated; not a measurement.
{"formula": "SiO2", "space_group": "P3_221", "property": "a dopant's or impurity's charge states, levels and formation energy", "of": {"defect": "interstitial Na"}, "series": ["Guests between the atoms in SiO2 (P3_221)", "Na between the atoms in different crystals"], "results": {"r²SCAN": {"method": {"name": "r²SCAN supercell at one k-point, searched from several starting structures in PBEsol, with more supplied afterwards, corrected for its size, and set against HSE06's band edges, with the energies of the states that are stable or nearly so from a larger supercell of 162 atoms", "program": "VASP 6.6.1 for the supercells and the alignment of the band edges, and our DFT code for the host's permittivities, gap in HSE06 and competing phases, with our own scripts for the search, the relaxations and the size correction", "known_error": "As it's run here, against 10 measured levels of interstitials (all in Si or Ge), this method was 0.08 eV off on average, or 7% of the gap (18% at worst), where guessing mid-gap is 27% off. Any that it didn't find in the gap (2) count as at its edge. That passed our mark. The tests of the method as it's run here weren't blind: the calculation, and our rules for which values count, were refined after results on those cases had been seen, though nothing was fitted to them. Formation energies were checked only for 8 interstitial 3d metals in Si, and were 0.43 eV (16%) from measured ones on average, and mostly too low.", "formation_energies": "They are VASP's, all lowered by 0.06 eV, which is our DFT code's difference from it on single points at a charge of +1, each with its own elements. That is because VASP's PAW files here are lighter."}, "values": {"host_band_gap_in_HSE06_eV": 7.79, "stable_charges": [1, 0], "further_charges_may_be_stable": true, "transition_levels": [{"charges": "+1/0", "rests_on": "the carrier's orbital in the distorted cell without it, which avoids self-interaction", "above_valence_band_eV": 6.57, "below_conduction_band_eV": 1.22, "kind": "electron localised at the defect"}], "formation_energy_with_fermi_level_at_valence_band_top_eV": {"+1": -4.07, "0": 2.5}, "formation_energy_with_fermi_level_in_mid_gap_eV": -0.17, "growth_for_these_energies": {"favours_the_defect": "most", "chemical_potentials_from_elements_at_0_K_eV": {"Na": -0.95}, "in_equilibrium_with": ["elemental Si", "solid Na₂Si₂O₅ from the Materials Project"]}, "unpaired_electrons": {"+1": 0, "0": 1}, "capture_of_a_carrier": {"charge_before": 0, "captures": "hole", "zero_phonon_line_eV": 6.57, "relaxation_energy_eV": 3.11, "mean_phonon_energy_meV": 66, "huang_rhys_factor": 47.3, "classical_barrier_to_nonradiative_capture_eV": 0.96, "emission_peak_if_radiative_eV": 3.46, "emission_width_at_300_K_eV": 1.15}}, "bader_charges": {"method": "Bader's partition of r²SCAN's density in our DFT code, on VASP's structures and spins, in units of e. They are usually much smaller than formal charges.", "by_the_cell's_charge": {"+1": {"guest": 0.88, "nearest_neighbours": [{"element": "O", "count": 6, "mean_charge": -1.69, "in_the_perfect_crystal": -1.68}]}, "−1": {"guest": 0.89, "nearest_neighbours": [{"element": "O", "count": 3, "mean_charge": -1.67, "in_the_perfect_crystal": -1.68}]}}}, "second_code": {"method": "Our DFT code repeated the stable states in r²SCAN as single points on VASP's structures and spins, with its own PAW files and its own energies of the elements. It then searched each for a lower electronic state, with the spin free and the atoms held. The structures, the band edges, any change in a larger supercell and any hydrogen-like estimate are taken from the first calculation, so those aren't checked. For a localised carrier only the closed shell at its structure was repeated, since its energy is taken from that.", "levels_above_valence_band": {"(+1/0)": {"VASP_eV": 6.57, "dft_eV": 6.62, "difference_as_percent_of_the_gap": 0.6}}, "formation_energy_from_the_elements_in_mid_gap": {"VASP_eV": -1.06, "dft_eV": -1.12, "difference_as_percent": -5.8}, "search_by_charge": {"+1": "It found no state more than 0.05 eV lower.", "−1": "It found no state more than 0.05 eV lower."}}}, "HSE06": {"method": {"name": "HSE06 supercell at one k-point, with the atoms relaxed from where r²SCAN left them after a search in PBEsol, and from the structures that were supplied afterwards, and corrected for its size, with r²SCAN's changes of energy in a larger supercell of 162 atoms", "program": "Our DFT code, after the semilocal runs in VASP 6.6.1, with our own scripts for the search, the relaxations and the size correction", "known_error": "As it's run here, against 9 measured levels of interstitials (all in Si or Ge), this method was 0.13 eV off on average, or 12% of the gap (28% at worst), where guessing mid-gap is 26% off. Any that it didn't find in the gap (2) count as at its edge. That missed our pass mark, since it lacked over a fifth of the levels. It gave no value for 1 more. The tests of the method as it's run here weren't blind: the calculation, and our rules for which values count, were refined after results on those cases had been seen, though nothing was fitted to them."}, "values": {"host_band_gap_eV": 7.82, "stable_charges": null, "transition_levels": null}}, "DD-RSH-CAM": {"method": {"name": "DD-RSH-CAM supercell at one k-point, with the atoms relaxed from where r²SCAN left them after a search in PBEsol, and from the structures that were supplied afterwards, and corrected for its size, with r²SCAN's changes of energy in a larger supercell of 162 atoms", "program": "Our DFT code, after the semilocal runs in VASP 6.6.1, with our own scripts for the search, the relaxations and the size correction", "known_error": "As it's run here, against 9 measured levels of interstitials (all in Si or Ge), this method was 0.23 eV off on average, or 20% of the gap (54% at worst), and mostly too high, where guessing mid-gap is 26% off. Any that it didn't find in the gap (2) count as at its edge. That missed our pass mark, since it lacked over a fifth of the levels. It gave no value for 1 more. The tests of the method as it's run here weren't blind: the calculation, and our rules for which values count, were refined after results on those cases had been seen, though nothing was fitted to them."}, "values": {"host_band_gap_eV": 10.96, "stable_charges": null, "transition_levels": null}}}, "agreement": "This defect has settled charges or levels only in r²SCAN, so no other functional confirms them.", "formation_energy_from_the_elements_in_mid_gap": {"about": "The guest comes from its element at 0 K, and any atom that it replaces returns to its own, so no compound limits their chemical potentials. The Fermi level is in the middle of HSE06's gap, and each method has its own lowest charge there. The elements have r²SCAN's structures and magnetic orders in each method, but for weak moments and moves worth under 0.05 eV, and any change that r²SCAN found in a larger supercell is added in each, unless the notes on HSE06 say otherwise. Unless it's noted otherwise, the r²SCAN and rev-vdW-DF2 values are VASP's, shifted by our DFT code's difference from it on single points in r²SCAN. The HSE06 value comes from the same code and supercells as its levels, with no dispersion forces. The rev-vdW-DF2 value comes from single points in VASP on r²SCAN's structures and spins, at each charge within 0.5 eV of the lowest in r²SCAN. HSE06's and rev-vdW-DF2's formation energies haven't been checked against measurements.", "r²SCAN": {"program": "VASP, shifted towards our DFT code", "charge": 1, "energy_eV": -1.12}, "HSE06": {"no_value": "It isn't settled in this method."}, "rev-vdW-DF2": {"program": "VASP, shifted towards our DFT code", "charge": 1, "energy_eV": -1.06}, "agreement": {"on_the_sign": "they agree", "spread_eV": 0.06, "spread_as_percent_of_the_mean_size": 6}}, "explaining_quantities": {"about": "These are for the first supercell, and the charges that came out stable, except those whose energy is only an estimate. Each functional relaxes from the last one's structure, and stops once it's predicted to gain under 8 meV more (16 in r²SCAN, after its first step), so distances may be a few hundredths of an Å off its own minimum, or still the last one's. One k-point can split bonds that should be equal, by as much as 6% for a soft centre in a narrow gap, and so a splitting of that size doesn't show a real distortion. A guest's move off its site may be false too. Orbitals are Kohn–Sham ones at the supercell's one k-point, which misses the band edges, and count from that functional's own valence-band top with no correction for the cell's charge, so they aren't transition levels. The nearest atoms needn't all be bonded.", "host_band_edges_on_r²SCAN's_structure_with_the_mean_potentials_aligned": {"r²SCAN": {"valence_band_top_eV": 0.0, "conduction_band_bottom_eV": 6.6}, "HSE06": {"valence_band_top_eV": -0.89, "conduction_band_bottom_eV": 6.9}}, "host_static_permittivity_in_r²SCAN_principal_values": [4.4, 4.4, 4.6], "r²SCAN": {"moments_and_shares": "within VASP's atomic spheres", "by_charge": {"+1": {"nearest_atoms_Å": {"O": [2.18, 2.19, 2.38, 2.41, 2.43, 2.48]}, "largest_move_of_a_host_atom_Å": 0.42, "the_cell's_moment_μB": 0, "highest_filled_orbital": {"eV": -0.09, "percent_on_the_guest": 0}, "lowest_empty_orbital": {"eV": 6.88, "percent_on_the_guest": 3}}, "0": {"nearest_atoms_Å": {"O": [2.15, 2.2, 2.34, 2.39, 2.44, 2.49]}, "largest_move_of_a_host_atom_Å": 0.73, "percent_of_the_trapped_carrier_on_the_guest": 0}, "-1": {"is_settled": false, "nearest_atoms_Å": {"O": [2.14, 2.24, 2.36, 2.68]}, "largest_move_of_a_host_atom_Å": 1.65, "the_cell's_moment_μB": 0, "highest_filled_orbital": {"eV": 2.74, "percent_on_the_guest": 0}, "lowest_empty_orbital": {"eV": 7.07, "percent_on_the_guest": 2}}}}, "HSE06": {"moments_and_shares": "Hirshfeld's and Voronoi's, in our DFT code", "by_charge": {"+1": {"is_settled": false, "nearest_atoms_Å": {"O": [2.18, 2.18, 2.38, 2.41, 2.43, 2.47]}, "largest_move_of_a_host_atom_Å": 0.41, "the_cell's_moment_μB": 0, "highest_filled_orbital": {"eV": -0.1, "percent_on_the_guest": 0}, "lowest_empty_orbital": {"eV": 8.1, "percent_on_the_guest": 3}}, "-1": {"is_settled": false, "nearest_atoms_Å": {"O": [2.13, 2.23, 2.35, 2.68]}, "largest_move_of_a_host_atom_Å": 1.65, "the_cell's_moment_μB": 0, "highest_filled_orbital": {"eV": 3.07, "percent_on_the_guest": 0}, "lowest_empty_orbital": {"eV": 8.28, "percent_on_the_guest": 2}}}}, "DD-RSH-CAM": {"moments_and_shares": "Hirshfeld's and Voronoi's, in our DFT code", "by_charge": {"+1": {"is_settled": false, "nearest_atoms_Å": {"O": [2.16, 2.16, 2.39, 2.41, 2.41, 2.45]}, "largest_move_of_a_host_atom_Å": 0.38, "the_cell's_moment_μB": 0, "highest_filled_orbital": {"eV": -0.1, "percent_on_the_guest": 0}, "lowest_empty_orbital": {"eV": 11.24, "percent_on_the_guest": 3}}, "-1": {"is_settled": false, "nearest_atoms_Å": {"O": [2.1, 2.21, 2.36, 2.62]}, "largest_move_of_a_host_atom_Å": 1.65, "the_cell's_moment_μB": 0, "highest_filled_orbital": {"eV": 3.99, "percent_on_the_guest": 0}, "lowest_empty_orbital": {"eV": 11.42, "percent_on_the_guest": 2}}}}}, "structure": {"host": {"relaxed_in": "r²SCAN", "relaxed_by": "our DFT code", "cell": {"a": 4.92, "c": 5.416}, "sites": [["Si", "3a", 0.4689, 0, "2/3"], ["O", "6c", 0.1439, 0.7308, 0.5489]], "starting_structure": "a measured one from the Crystallography Open Database"}, "defect_in_r²SCAN": {"supercell_vectors_Å": [[-4.92, -8.521, 0.0], [-9.839, 0.0, 0.0], [0.0, 0.0, -10.832]], "the_16_nearest_atoms_from_the_guest_by_charge_Å": {"+1": [["O", 0.1, -2.17, -0.22], ["O", 0.13, 2.16, 0.33], ["O", -1.74, -0.78, -1.42], ["O", -1.72, 0.75, 1.5], ["O", 1.17, 1.14, -1.79], ["O", 1.17, -1.12, 1.89], ["Si", -1.38, -2.28, -0.88], ["Si", -1.36, 2.26, 0.99], ["Si", 1.21, 2.48, -0.86], ["Si", 1.2, -2.47, 0.96], ["Si", 2.07, 0.01, -2.57], ["Si", 2.06, 0.01, 2.67], ["O", 2.99, -0.66, -1.42], ["O", 2.99, 0.68, 1.53], ["O", 1.05, -1.09, -3.18], ["O", -2.37, 2.68, -0.19]], "0": [["O", 0.09, -2.13, -0.28], ["O", 0.03, 2.2, 0.16], ["O", 0.82, -1.05, 1.92], ["O", -1.78, 0.78, 1.39], ["O", -1.75, -0.76, -1.53], ["O", 1.13, 1.13, -1.92], ["Si", -1.35, -2.26, -0.96], ["Si", -1.45, 2.28, 0.85], ["Si", 1.37, -2.41, 0.86], ["Si", 1.13, 2.49, -1.01], ["Si", 1.91, -0.03, 2.54], ["O", 2.81, 0.68, 1.38], ["Si", 2.02, 0.0, -2.7], ["O", 2.9, -0.72, -1.56], ["O", 1.0, 1.15, 3.18], ["O", -2.49, 2.62, -0.31]], "-1, not settled": [["O", 0.53, 0.79, -1.92], ["O", -0.5, 2.12, 0.53], ["O", -0.34, -2.33, -0.24], ["O", 0.64, -1.62, 2.04], ["O", 2.25, 0.3, 1.5], ["O", -2.21, 0.45, 1.66], ["Si", 1.39, -0.33, -2.55], ["O", -2.36, -1.09, -1.34], ["O", 2.37, -1.08, -1.43], ["Si", -2.0, 1.96, 1.11], ["Si", 0.63, -2.84, 0.96], ["Si", 1.51, -0.44, 2.74], ["O", 1.96, 2.48, -0.03], ["Si", -1.86, -2.53, -0.79], ["Si", 0.53, 3.3, -0.11], ["O", 0.39, -1.51, -3.13]]}}}, "notes": {"on all the methods": ["Charges from +1 to −1 were calculated, in a supercell of 72 atoms whose images lie 9.8 Å apart. There, at one mean-value k-point, away from Γ, VASP relaxed 24 defect structures with PBEsol, and then, with r²SCAN, the best at each charge that the defect held. A relaxation stops, often at its first step in the second functional, once it is predicted to gain under 4 meV more in the first or 8 meV in the second (16 after its first step), and that gain is counted. One that runs out of steps may have up to 50 meV left. The size correction (after Kumagai and Oba) uses a static permittivity of 4.4 to 4.6 by axis. Of the structures in PBEsol, 12 began from random places, at a charge of +1. Where PBEsol left other forms near the best there, the lowest few were relaxed in r²SCAN too. That stage found no clearly lower state that is counted. Since the first supercell's size can decide between close structures, two more of them, at a charge of +1, were relaxed in r²SCAN in a larger one too. No clearly lower state came of that. After all that, two more structures were supplied, since other runs of ours suggested a lower state or a further stable charge. At 0 and −1 there were two from a separate search of ours for the same defect, in r²SCAN and HSE06, whose moves of the atoms were copied from a wider supercell. Each was relaxed in r²SCAN in the first supercell and, if it was sound there, in the larger one, which decides. At 0 and −1 it gave the only state that the defect holds by itself in r²SCAN. No such find was supplied at other charges, whose changes in the larger supercell stay as they were.", "But for what was supplied, only its likeliest places and some random ones were calculated, so a lower one may have been missed.", "A guest that takes a host atom's site, and leaves that atom between the others, can count as this defect too, but the search often misses such forms. The values aren't compared with those of the two as separate defects, which may cost less.", "Only the nearest neighbours are listed, so longer bonds may be left out.", "Every value leaves out spin–orbit coupling, which in r²SCAN hardly changes the host's gap.", "The host was relaxed with its symmetry kept. On a coarser k-mesh that both codes took, VASP's gap with the supercell's PAW files differs from our DFT code's in HSE06 by −0.005 eV (−0.1%), and in DD-RSH-CAM by −0.001 eV (+0.0%).", "DD-RSH-CAM's share of exact exchange comes from the electronic permittivity in r²SCAN, and wasn't made self-consistent. Fitted to the screening in the random-phase approximation on r²SCAN's bands, its inverse range is 1.42 Å⁻¹.", "The search can still miss a lower structure. In 91 settled defects of a random sample, twelve further random starting structures at each charge that they held lowered the least energy at some Fermi level by over 0.1 eV in 11, in r²SCAN's first supercell. The median of those falls was 0.4 eV (17% of the gap), and the largest 1.9 eV. Counting unstable charges too, 27 of 424 states fell by over 0.1 eV. This record's values include no such further random structures.", "To scale any error here, 0.1 eV is 1.3% of this crystal's gap in HSE06. The tests and other runs of ours that the methods' notes cite mostly used earlier builds of the programs."], "on r²SCAN": ["Aligned by the mean electrostatic potential, HSE06's valence-band top lies 0.89 eV below r²SCAN's, and its conduction-band bottom 0.30 eV above r²SCAN's, whose gap is 6.60 eV with the supercell's settings. Unless it is said below, a deep level stays put while those edges move, so its depth changes by that edge's shift.", "With r²SCAN, VASP also relaxed the states that are stable or nearly so in a larger supercell, of 162 atoms whose images lie 13.8 Å apart, and corrected them likewise. That changed their energies by +0.07 eV at +1, 0.00 eV at 0, +0.12 eV at 0 with the electron trapped, +0.03 eV at 0 with the electron trapped in another way and −0.20 eV at −1. The results include those changes, while the structures and the relaxation that follows a capture are the first cell's. Any other charge takes the change of the nearest one that was repeated without a trapped carrier. Counting from the valence-band top, the first cell alone gave (+1/0) at 6.57 eV; (0/−1) unsettled at 7.10 eV.", "At the level (+1/0) the electron is localised on and around one Si (one with 4 O neighbours). Its energy is taken from the orbital that it fills, in the distorted cell with that orbital empty, since r²SCAN would spread it out, and moves with the conduction-band bottom from r²SCAN to HSE06.", "At a charge of +1, it has 6 O at 2.18 to 2.48 Å. At a charge of −1, it has 3 O at 2.14 to 2.36 Å, and one Si atom has moved 1.6 Å away from it. At a charge of 0 the defect has the localised electron. 35% of its orbital is on one Si, with 50% in all on two O nearby. The Si's 4 bonds to O, of 1.59 to 1.64 Å, lengthen by between 0.06 and 0.17 Å. At one O, the angle between its two bonds closes from 142° to 123°.", "From its element at 0 K, whatever else that would form, it costs 0.95 eV less.", "At a charge of 0 the defect can capture a hole from the valence-band top, which frees 6.57 eV. The atoms then move, by 4.2 amu^½ Å in mass-weighted distance, and give 3.11 eV to phonons, so the emission peaks at 3.46 eV. Of that relaxation, 0.37 eV is the correction for the cell's size, mostly for the ions' polarisation beyond it. The motion and its forces are only those within the cell. By the forces that set off that motion, the phonons' mean energy is 66 meV, and so the Huang–Rhys factor is 47. That makes the band 1.07 eV wide at half its height in the cold, and 1.15 eV at 300 K. The two states' parabolas cross 0.96 eV up, which is the classical barrier to capture without light. Any error in HSE06's gap passes into these energies. Stiff modes rule the phonons' mean energy, so the Huang–Rhys factor is a lower bound. The hole is taken from its band's edge, though by this method it first traps itself in this crystal, by 0.68 eV, which would lower the zero-phonon line by as much. In our tests of an earlier version of this method in GaN, emission peaks were 0.15 to 0.9 eV too low, or 4 to 26% of its gap.", "At a charge of −1 the defect has more electrons than its kind usually holds. The extra electrons may be trapped on the host's atoms beside it, and no run shows whether they would be lower if trapped far away.", "A charge more negative than 0 would be unusual for this defect, and isn't counted. Whether a charge more negative than 0 is stable isn't known, since that turns on an energy that this method can't give.", "These numbers aren't settled, and are only for information. With the Fermi level at the valence-band top, the formation energy came out at 9.33 eV at a charge of −1. Counted from the valence-band top, the runs put the level (0/−1) at 6.83 eV.", "O₂ is taken as no richer than at 1000 K and 1 bar, and all else is at 0 K. With the Fermi level less than 4.07 eV above the valence-band top its energy is below zero, so it would form until it had pushed the Fermi level back.", "HSE06 often makes so wide a gap too narrow, by a few tenths of an eV or, in the widest, by over 2 eV, so levels may lie further from one edge or both than is given, and one just inside the true gap may be missed. The edges' error also passes into the formation energies of charged states, and of those with a shallow or localised carrier.", "The chemical potentials rest on energies at 0 K in r²SCAN, by our DFT code, of the elements, the host and any competing phases, each relaxed within its symmetry and searched for lower magnetic states in small cells. Those phases were picked from lists of known and predicted crystals by earlier calculations and learned potentials' estimates, so one may have been missed. Unmeasured cells that seem to be only the host with a little of the guest weren't counted.", "Between the charges +1 and −1 this Na's Bader charge changes by only 0.01 e, so the carriers that make that difference probably lie mostly on the host's atoms."], "on HSE06": ["Our DFT code then relaxed the perfect cell and four of the defect's structures in HSE06, on the same lattice. The perfect cell's atoms moved by up to 0.01 Å, which gained 0.03 eV, and the defect's structures were given the same moves beforehand. The valence-band top and the gap of 7.82 eV are HSE06's by our DFT code for the crystal's own cell, whose atoms were relaxed likewise, but on a k-mesh and with its symmetry kept. That widened the gap by 0.03 eV.", "The study in r²SCAN has these doubts. A charge more negative than 0 would be unusual for this defect, and isn't counted. Whether a charge more negative than 0 is stable isn't known, since that turns on an energy that this method can't give. The hybrid started only from what was supplied, and from that study's structures, so a level beside a charge of −1 isn't settled here either.", "At each structure's end our DFT code searched for a lower electronic state, with the net spin free. The atoms were held in that search, so it can miss a state that is lower only once they have moved. For the states that count it found none more than 0.03 eV lower.", "Last, this hybrid relaxed the defect straight from each supplied structure. At 0 and −1 that gave the state that counts, whose gain on relaxing is from there.", "With r²SCAN, VASP also relaxed the states that are stable or nearly so in a larger supercell, of 162 atoms whose images lie 13.8 Å apart, and corrected them likewise. That changed their energies by +0.07 eV at +1, +0.03 eV at 0 and −0.20 eV at −1. HSE06 wasn't run in that cell, and its energies at those charges are given the same changes. Any other charge takes the change of the nearest one that was repeated without a trapped carrier. Where its own electron is spread and not trapped, that state takes the change of the one without it. But the hybrid's state takes 0.00 eV at 0 instead, which is r²SCAN's change for another of its structures or spins.", "As the Fermi level rises through the gap, the defect's charge seems to go from +1 to −1. (+1/−1) isn't settled, and came out 6.69 eV above the valence-band top and 1.13 eV below the conduction-band bottom. It takes more than one electron at once (negative U), and there the charge 0 lies 0.72 eV higher.", "Counting from the valence-band top, the study from r²SCAN's energies, in HSE06's gap of 7.79 eV on r²SCAN's structure, has (+1/0) at 6.57 eV; (0/−1) unsettled at 6.83 eV. That study's energy at a charge of 0 isn't plain r²SCAN's, whose self-interaction tends to spread a carrier. The trapped electron's energy is taken from its orbital, as calculated in the same structure without that carrier. Not all of that study's levels are settled.", "At a charge of +1, it has 6 O at 2.18 to 2.47 Å. At a charge of −1, it has 3 O at 2.13 to 2.35 Å, and one Si atom has moved 1.6 Å away from it.", "The defect's own relaxation in HSE06 gained 0.01 eV at +1, 3.07 eV at 0 and 9.11 eV at −1. With self-interaction taken out, the study in r²SCAN traps an electron 1.22 eV from the conduction-band bottom, at a charge of 0. Methods can differ by half an eV or more on such a carrier, even on one structure.", "At a charge of −1 the defect has more electrons than its kind usually holds. The extra electrons may be trapped on the host's atoms beside it, and no run shows whether they would be lower if trapped far away.", "HSE06 often makes so wide a gap too narrow, by a few tenths of an eV or, in the widest, by over 2 eV, so levels may lie further from one edge or both than is given, and one just inside the true gap may be missed."], "on DD-RSH-CAM": ["Our DFT code then relaxed the perfect cell and four of the defect's structures in DD-RSH-CAM, on the same lattice. The perfect cell's atoms moved by up to 0.10 Å, which gained 1.05 eV, and the defect's structures were given the same moves beforehand. The valence-band top and the gap of 10.96 eV are DD-RSH-CAM's by our DFT code for the crystal's own cell, whose atoms were relaxed likewise, but on a k-mesh and with its symmetry kept. That widened the gap by 0.13 eV. DD-RSH-CAM's share of exact exchange falls from 100% at short range to 42% at long range, which is the inverse of the crystal's electronic permittivity, and is half way between at 0.3 Å.", "The study in r²SCAN has these doubts. A charge more negative than 0 would be unusual for this defect, and isn't counted. Whether a charge more negative than 0 is stable isn't known, since that turns on an energy that this method can't give. The hybrid started only from what was supplied, and from that study's structures, so a level beside a charge of −1 isn't settled here either.", "At each structure's end our DFT code searched for a lower electronic state, with the net spin free. The atoms were held in that search, so it can miss a state that is lower only once they have moved. For the states that count it found none more than 0.03 eV lower.", "Last, this hybrid relaxed the defect straight from each supplied structure. At 0 and −1 that gave the state that counts, whose gain on relaxing is from there.", "With r²SCAN, VASP also relaxed the states that are stable or nearly so in a larger supercell, of 162 atoms whose images lie 13.8 Å apart, and corrected them likewise. That changed their energies by +0.07 eV at +1, +0.03 eV at 0 and −0.20 eV at −1. DD-RSH-CAM wasn't run in that cell, and its energies at those charges are given the same changes. Any other charge takes the change of the nearest one that was repeated without a trapped carrier. Where its own electron is spread and not trapped, that state takes the change of the one without it. But the hybrid's state takes 0.00 eV at 0 instead, which is r²SCAN's change for another of its structures or spins.", "As the Fermi level rises through the gap, the defect's charge seems to go from +1 to −1. (+1/−1) isn't settled, and came out 9.04 eV above the valence-band top and 1.92 eV below the conduction-band bottom. It takes more than one electron at once (negative U), and there the charge 0 lies 0.72 eV higher.", "Counting from the valence-band top, the study from r²SCAN's energies, in HSE06's gap of 7.8 eV, has (+1/0) at 6.57 eV; (0/−1) unsettled at 6.83 eV. That puts (+1/0) 1.22 eV below HSE06's conduction-band bottom. That study's energy at a charge of 0 isn't plain r²SCAN's, whose self-interaction tends to spread a carrier. The trapped electron's energy is taken from its orbital, as calculated in the same structure without that carrier. Not all of that study's levels are settled.", "At a charge of +1, it has 6 O at 2.16 to 2.45 Å. At a charge of −1, it has 3 O at 2.10 to 2.36 Å, and one Si atom has moved 1.7 Å away from it.", "The defect's own relaxation in DD-RSH-CAM gained 0.08 eV at +1, 3.33 eV at 0 and 9.89 eV at −1. With self-interaction taken out, the study in r²SCAN traps an electron 1.22 eV from the conduction-band bottom, at a charge of 0. Methods can differ by half an eV or more on such a carrier, even on one structure.", "At a charge of −1 even the tetrahedra far from the defect turn, though they keep their bonds, so the energy there depends more than usual on the cell's size. At a charge of −1 the defect has more electrons than its kind usually holds. The extra electrons may be trapped on the host's atoms beside it, and no run shows whether they would be lower if trapped far away.", "In our tests on oxides of Zn, Cd or main-group metals, DD-RSH-CAM's gap was usually wider than the measured one, in nine of them by 0.7 eV on average. So this gap may be too wide, and levels may lie nearer one edge or both than is given."]}, "run_times": ["HSE06 single point, with a search for lower states, in our DFT code (72 atoms): 12 s on one H200.", "HSE06 relaxation, with a search for lower states, in our DFT code, 3 runs (72 to 73 atoms): 12 to 23 s each on one H200.", "HSE06 band edges of the host in our DFT code (9 atoms): 10 s on 16 vCPUs (AMD EPYC).", "HSE06 relaxation of the host's own cell in our DFT code (9 atoms): 19 s on 8 vCPUs (AMD EPYC).", "HSE06 band edges of the host in our DFT code (9 atoms): 29 s on 8 vCPUs (Intel Xeon).", "DD-RSH-CAM single point, with a search for lower states, in our DFT code (72 atoms): 22 s on one H200.", "DD-RSH-CAM relaxation, with a search for lower states, in our DFT code, 2 runs (72 to 73 atoms): 17 to 20 s each on one H200.", "DD-RSH-CAM band edges of the host in our DFT code (9 atoms): 22 s on 16 vCPUs (AMD EPYC).", "DD-RSH-CAM relaxation of the host's own cell in our DFT code (9 atoms): 56 s on 8 vCPUs (AMD EPYC).", "DD-RSH-CAM band edges of the host in our DFT code (9 atoms): 30 s on 8 vCPUs (AMD EPYC).", "DD-RSH-CAM relaxation, with a search for lower states, in our DFT code (73 atoms): 43 s on one H100.", "HSE06 relaxation, with a search for lower states, in our DFT code, 3 runs (72 to 73 atoms): 359 to 1,309 s each on 8 vCPUs (AMD EPYC, Intel Xeon).", "DD-RSH-CAM relaxation, with a search for lower states, in our DFT code, 3 runs (72 to 73 atoms): 744 to 1,133 s each on 8 vCPUs (AMD EPYC).", "HSE06 single point of a reference in our DFT code (1 atoms): 18 s on 8 vCPUs (AMD EPYC).", "r²SCAN single point, with a search for lower states, in our DFT code, 4 runs (72 to 73 atoms): 33 to 54 s each on 8 vCPUs (AMD EPYC, Intel Xeon).", "r²SCAN single point of a reference in our DFT code (1 atoms): 4 s on 8 vCPUs (AMD EPYC)."]}